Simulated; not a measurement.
{"formula": "CaNbVIr2", "space_group": "I-4m2", "property": "electric field gradients and quadrupole couplings", "method": {"name": "r²SCAN", "program": "dft", "known_error": "These runs use the DFT code's usual PAW data, as the ground state did."}, "notes": ["The gradients are for atoms at rest. Vzz is the tensor's principal value of largest size. A coupling is the size of eQVzz/h, for the isotope's tabulated quadrupole moment Q (Stone, IAEA, INDC(NDS)-0833, 2021).", "Spin–orbit coupling is left out, which can move the gradients at and beside Ir. In our tests it moved some heavy elements' by next to nothing, and Bi's in Bi₂Se₃ by over half.", "The gradients are those of the magnetic state, whose order, uneven filling of the orbitals or slight distortion can give a site a gradient or an asymmetry that the structure's symmetry forbids. Where it makes a site's atoms differ, the largest is given. An NQR line leaves out the hyperfine field of that order, which would split it."], "caution": "Some of these results are doubtful; see the notes after them.", "values": {"sites": {"Ca": {"Vzz_1e21_V_per_m2": 1.37, "asymmetry": 0.0, "isotope": "43Ca", "quadrupole_coupling_size_MHz": 1.35, "highest_NQR_line_MHz": 0.29}, "Nb": {"Vzz_1e21_V_per_m2": 10.7, "asymmetry": 0.0, "isotope": "93Nb", "quadrupole_coupling_size_MHz": 82.5, "highest_NQR_line_MHz": 13.8}, "V": {"Vzz_1e21_V_per_m2": 3.38, "asymmetry": 0.0, "isotope": "51V", "quadrupole_coupling_size_MHz": 4.26, "highest_NQR_line_MHz": 0.912}, "Ir": {"Vzz_1e21_V_per_m2": -26.6, "asymmetry": 0.08, "Vzz_axis": "along c (towards a neighbouring Ir)", "isotope": "191Ir", "quadrupole_coupling_size_MHz": 525, "highest_NQR_line_MHz": 263}}}, "structure": {"cell": {"a": 4.341, "c": 10.304}, "sites": [["Ca", "2a", 0, 0, 0], ["Nb", "2c", 0, 0.5, 0.25], ["V", "2d", 0, 0.5, 0.75], ["Ir", "4e", 0, 0, 0.3743]], "relaxed_in": "r²SCAN", "starting_structure": "a calculated one from the Alexandria database"}, "ground_state": {"method": "r²SCAN", "program": "dft", "energy_above_hull_meV_per_atom": 67, "magnetic_order": "ferromagnetic", "kind_of_order_is_decided_in_this_method": false}, "notes_on_the_results": {"notes": ["By Löwdin's projections in the DFT code, Ir's d orbitals hold 7.92 electrons, and dxy + dx²−y² − (dxz + dyz)/2 − dz² is −0.02, with z along the axis of Vzz. These counts move charge from anions to cations, so they compare only between sites with like neighbours, and to about 0.03 electron. A positive imbalance makes Vzz more positive, but uneven p orbitals, which aren't counted, often outweigh it.", "The gradient at Ir is less sure than the known error says.", "At Ca, Nb and V, a coarser mesh of k-points may change the gradient by up to a quarter, or by 0.04 × 10²¹ V/m² where it is small.", "The remaining notes are on the crystal's structure and ground state.", "The magnetic order is undecided, since the lowest states are too close to rank with confidence. DFT often gives a metal weak moments that the real one lacks, so this one's may not be real."]}, "run_times": {"this_property": ["r²SCAN single point with electric field gradients (5 atoms, 4,000 k-points, spin-polarised): 11 min on 4 vCPUs (Intel Xeon).", "r²SCAN single point with electric field gradients on a coarser k-mesh as a check (5 atoms, 2,025 k-points, spin-polarised): 99 s on 4 vCPUs (Intel Xeon).", "r²SCAN single point (5 atoms, 864 k-points, spin-polarised): 2.0 min on 4 vCPUs (Intel Xeon).", "Together these used 60 vCPU-minutes."]}}